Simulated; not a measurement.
{"formula": "SrS3", "space_group": "Aea2", "property": "point defect", "of": {"defect": "interstitial H"}, "method": {"name": "r²SCAN+rVV10 supercell at one k-point, searched from several starting structures in PBEsol, corrected for its size, and set against HSE06's band edges", "program": "VASP 6.6.1, with our DFT code for the band edges and the permittivity, and pydefect 0.10.1 for the correction", "known_error": "This sort of defect wasn't checked systematically, but donors' levels deeper than 0.1 eV were 0.4 eV from measured ones on average, and anion vacancies' 0.6 eV, and localised holes were up to 0.8 eV too deep; formation energies were 0.5 eV off for Schottky and Frenkel pairs, nearly all in halides, and a like calculation of neutral oxygen vacancies was 0.8 eV off."}, "notes": ["Charges from +1 to −1 were calculated, in a supercell of 48 atoms whose images lie 10.6 Å apart. There, at one mean-value k-point, away from Γ, VASP relaxed 13 defect structures with PBEsol, and then, with r²SCAN+rVV10, the best at each charge that the defect held. A relaxation stops, often at its first step in the second functional, once it is predicted to gain under 4 meV more in the first or 8 meV in the second, and that gain is counted. One that runs out of steps may have up to 50 meV left. The size correction (after Kumagai and Oba) uses a static permittivity of 8.0 to 15.8 by axis.", "The remaining notes are on the crystal's structure and ground state.", "A real form can lie above another if it is made at high pressure or temperature. DFT can also misrank two forms, as r²SCAN puts rutile above anatase, and hcp Co above bcc.", "The gap in r²SCAN+rVV10 is typically 20 to 30% too narrow, by our tests."], "caution": "Some of these results are doubtful; see the notes after them.", "structure": {"cell": {"a": 6.825, "b": 8.121, "c": 7.088}, "sites": [["Sr", "4a", 0, 0, 0], ["S", "4a", 0, 0, 0.4635], ["S", "8b", 0.1394, 0.1673, 0.6405]], "relaxed_in": "r²SCAN+rVV10", "starting_structure": "a calculated one from the Materials Project"}, "values": {"host_band_gap_eV": 2.02, "stable_charges": [1, 0, -1], "transition_levels": [{"charges": "+1/0", "above_valence_band_eV": null, "below_conduction_band_eV": null}, {"charges": "0/-1", "above_valence_band_eV": 0.3, "below_conduction_band_eV": 1.73, "kind": "hole localised at the defect"}], "formation_energy_with_fermi_level_at_valence_band_top_eV": {"+1": 1.2, "0": 1.27, "-1": 1.57}, "formation_energy_with_fermi_level_in_mid_gap_eV": 0.56, "growth_for_these_energies": {"favours_the_defect": "most", "chemical_potentials_from_elements_at_0_K_eV": {"H": -0.71}, "in_equilibrium_with": ["H₂ gas at 1000 K and 1 bar"]}, "unpaired_electrons": {"+1": 0, "0": 1, "-1": 0}, "capture_of_a_carrier": {"charge_before": 0, "captures": "electron", "zero_phonon_line_eV": 1.73, "relaxation_energy_eV": 0.52, "mean_phonon_energy_meV": 31, "huang_rhys_factor": 16.9, "classical_barrier_to_nonradiative_capture_eV": 0.69, "emission_peak_if_radiative_eV": 1.2, "emission_width_at_300_K_eV": 0.41}}, "ground_state": {"method": "r²SCAN+rVV10", "program": "our DFT code", "energy_above_hull_meV_per_atom": 22, "magnetic_order": "none"}, "notes_on_the_results": {"notes": ["Aligned by the mean electrostatic potential, HSE06's valence-band top lies 0.41 eV below r²SCAN+rVV10's, and its conduction-band bottom 0.34 eV above r²SCAN+rVV10's, whose gap is 1.27 eV with the supercell's settings. Unless it is said below, a deep level stays put while those edges move, so its depth changes by that edge's shift.", "The level (+1/0) isn't settled, since if the localised hole comes out too deep, it comes out too near the valence band. The crossing (+1/−1) doesn't depend on that, and lies 0.19 eV above the valence-band top. At the level (0/−1) the hole is localised on a single S (one with 1 S and 4 Sr neighbours). Its energy is taken from the orbital that it empties, in the distorted cell with that orbital filled, since r²SCAN would spread it out, and moves with the valence-band top from r²SCAN to HSE06.", "At a charge of +1, it has 1 S at 1.47 Å. At a charge of −1, it has 1 S at 1.35 Å, and one S atom has moved 1.0 Å off its site. At a charge of 0 the defect has the localised hole. 49% of its orbital is on one S, with 32% in all on three more S nearby. The first S's bond to S, of 2.09 Å, shortens by 0.06 Å, and its 4 bonds to Sr, of 3.02 to 3.46 Å, lengthen by between 0.09 and 0.21 Å. Farther out, one S at 5.21 Å moves most, by 0.32 Å.", "At a charge of 0 the defect can capture an electron from the conduction-band bottom, which frees 1.73 eV. The atoms then move, by 4.9 amu^½ Å in mass-weighted distance, and give 0.52 eV to phonons, so the emission peaks at 1.20 eV. Of that relaxation, 0.20 eV is the correction for the cell's size, mostly for the ions' polarisation beyond it. The motion and its forces are only those within the cell. By the forces that set off that motion, the phonons' mean energy is 31 meV, and so the Huang–Rhys factor is 17. That makes the band 0.30 eV wide at half its height in the cold, and 0.41 eV at 300 K. The two states' parabolas cross 0.69 eV up, which is the classical barrier to capture without light. Any error in HSE06's gap passes into these energies. Stiff modes rule the phonons' mean energy, so the Huang–Rhys factor is a lower bound. The electron is taken from its band's edge, though by this method it first traps itself in this crystal, by at least 0.64 eV, which would lower the zero-phonon line by as much. In our tests in GaN, this method's emission peaks were 0.15 to 0.9 eV too low.", "H is bonded at −1 as it is at +1, so it isn't a hydride there, and the two electrons are on the host.", "These numbers aren't settled, and are only for information. Counted from the valence-band top, the runs put the level (+1/0) at 0.07 eV.", "H₂ is taken as no richer than at 1000 K and 1 bar, and all else is at 0 K. Steam and hydrogen's other gaseous compounds are counted only as solids at 0 K, so in a crystal that hydrogen reduces easily the true formation energy is higher. With the Fermi level less than 0.45 eV below the conduction-band bottom its energy is below zero, so it would form until it had pushed the Fermi level back.", "The charge 0 is stable by only 0.11 eV, which is within this method's error, so it may not be stable at all. Only its likeliest places were calculated, so a lower one may have been missed. Only the nearest neighbours are listed, so longer bonds may be left out.", "The remaining notes are on the crystal's structure and ground state.", "Another structure of this formula, one built by analogy with a form of BaS₃, in space group P-42_1m, lies 10 meV per atom below the crystal."]}, "run_times": {"this_property": ["Our DFT code, r²SCAN single point, 2 runs (8 atoms): 5 s (60 k-points) and 8 s (192 k-points) on 4 vCPUs.", "Our DFT code, r²SCAN single point with band energies (8 atoms, 60 k-points, bands at 79 k-points): 7 s on 16 vCPUs (Intel Xeon).", "Our DFT code, r²SCAN single point with band energies (8 atoms, 60 k-points, bands at 15 k-points): 7 s on 4 vCPUs (AMD EPYC 9R45).", "Our DFT code, HSE06 single point with band energies (8 atoms, 108 k-points, bands at 2 k-points): 58 s on 16 vCPUs (AMD EPYC).", "Our DFT code, r²SCAN single point with band energies (8 atoms, 108 k-points, bands at 4 k-points): 9 s on 4 vCPUs (AMD EPYC).", "Our DFT code, r²SCAN DFPT Γ-point phonons, permittivity and Born charges with their ground state (8 atoms, 128 k-points, further k-points of its own for the field's response): 31 s on 16 vCPUs (AMD EPYC).", "Our DFT code, r²SCAN DFPT Γ-point phonons with their ground state (8 atoms, 500 k-points): 40 s on 16 vCPUs (AMD EPYC).", "pydefect, finite-size charge corrections, 22 runs: 1 to 4 s each on 4 vCPUs, summing to 60 s.", "Its runs, timed or not, include those on the perfect crystal, and any on an element, but not those behind its hull of competing phases."]}}